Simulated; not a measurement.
{"material": "amorphous Al₇₆La₂₄ oxide", "family": "amorphous high-κ oxides", "design": {"base": "Al", "second": "La", "second_percent": 24, "third": null, "third_percent": 0, "fourth": null, "fourth_percent": 0, "nitrogen": 0}, "nominal_atomic_percent": {"Al": 30.4, "La": 9.6, "O": 60.0}, "method": "One cell of this glass, which learned potentials quenched from the melt and DFT then relaxed. One cell's values scatter about the glass's. Springs kept the hot anions from pairing. So fast a quench leaves more disorder than a real glass has, and the composition may really crystallise or unmix. VASP then calculated the cells in r²SCAN+rVV10 at one k-point, without spin. A cell counts as relaxed if no force is over 0.15 eV/Å. A learned potential proposes how the ions follow a strain or a field, and directions in which it slides are pinned. That can leave one cell's modulus a fifth too high. The moduli are Voigt's averages, an upper bound. Neighbours are counted within 1.32 times the cation's usual distance to its three nearest anions, and their means are over the cations. The mean bond length averages each kind of bond's median. The formation energy is from the elements' crystals and molecules, whose runs had their own cutoff and k-meshes, with no correction. The electrons' responses are plain r²SCAN's. The spectrum is of independent electrons on a finer mesh, with the empty bands raised by HSE06's shift. Tauc's line is fitted where α is 30,000 to 200,000 per cm, and no gap is given where it ends well below the cells' lowest transitions. The index is at 633 nm, from ε∞ in a finite field, with that spectrum's dispersion.", "check_against_measurements": {"summary": "Against measurements on dense films and bulk glasses of oxides and oxynitrides, this method's mean error, and its root-mean-square error in a change, were: density 1% low and 5% (45 cases); Young's modulus 18% low and 21% (29 cases); index 1% high and 3% (34 cases); dielectric constant κ 3% low and 37% (76 cases); Tauc gap 13% low and 23% (31 cases, and 1 with no value). Over amorphous materials of all sorts, they were 1% high and 2% for 50 bond lengths, and 1% high and 13% for 53 coordination numbers. No formation energy or thermal conductivity was compared.", "properties": {"density": {"bar": "met", "least_change_taken_as_resolved": "12%"}, "Young's modulus": {"bar": "missed, with an error in a change of 21% (23% among films), against a bar of 11% and 64% for predicting no change", "least_change_taken_as_resolved": "26%"}, "refractive index": {"bar": "missed, with an error in a change of 4.1% among films, against a bar of 3.5% and 19% for predicting no change", "least_change_taken_as_resolved": "7%"}, "dielectric constant κ": {"bar": "missed, with an error in a change of 37% (45% among films), against a bar of 15% and 90% for predicting no change", "least_change_taken_as_resolved": "57%"}, "Tauc gap": {"bar": "missed, with an error in a change of 23%, against a bar of 9% and 39% for predicting no change", "least_change_taken_as_resolved": "26%"}, "mean bond length": {"bar": "missed, with an error in a change of 2.7% among films, against a bar of 2% and 22% for predicting no change", "least_change_taken_as_resolved": "4%"}, "mean coordination number": {"bar": "missed, with an error in a change of 13% (15% among films), against a bar of 10% and 69% for predicting no change", "least_change_taken_as_resolved": "17%"}}}, "atoms_in_the_cell": {"Al": 31, "La": 9, "O": 60}, "density_g_per_cm3": 4.024, "youngs_modulus_gpa": 121.051, "mean_coordination": 4.95, "mean_bond_length_angstrom": 2.007, "formation_energy_ev_per_atom": -3.376, "static_dielectric_constant": 11.994, "refractive_index": 1.764, "tauc_gap_ev": 6.147, "bulk_modulus_gpa": 94.182, "shear_modulus_gpa": 47.073, "electronic_dielectric_constant": 3.059, "hse06_gap_between_levels_at_gamma_ev": 5.405, "failures": [], "structure_from_the_learned_potential": {"cubic_cell_side_angstrom": 10.785, "positions_angstrom": {"Al": [[1.946, 1.05, 5.9], [7.323, 7.849, 7.403], [2.638, 1.527, 2.789], [2.516, 10.678, 0.238], [9.077, 1.844, 7.328], [6.115, 5.709, 0.028], [7.59, 7.39, 4.301], [4.902, 1.118, 4.863], [1.878, 5.63, 4.386], [1.295, 4.042, 2.197], [7.179, 10.21, 5.706], [10.289, 10.711, 6.108], [3.698, 4.239, 5.496], [4.27, 9.589, 6.635], [0.515, 6.226, 6.67], [4.471, 7.698, 8.906], [4.301, 7.315, 4.185], [8.429, 5.035, 6.067], [5.082, 1.127, 10.771], [0.654, 3.469, 6.867], [7.941, 0.405, 0.993], [3.138, 1.891, 8.621], [2.952, 5.072, 8.343], [6.156, 0.868, 7.834], [3.378, 3.849, 0.141], [6.653, 3.106, 5.508], [8.905, 10.394, 9.182], [9.439, 9.492, 3.049], [0.116, 8.603, 0.537], [5.88, 5.416, 7.582], [7.155, 8.265, 10.368]], "La": [[9.637, 5.859, 9.273], [2.541, 6.778, 0.904], [5.475, 3.374, 2.406], [5.468, 9.607, 2.38], [9.396, 2.069, 3.953], [10.746, 2.439, 10.546], [1.676, 9.212, 4.099], [1.18, 9.222, 8.452], [9.03, 5.607, 1.908]], "O": [[2.132, 0.76, 9.509], [3.158, 6.567, 9.223], [10.278, 2.903, 8.226], [8.393, 5.852, 4.475], [0.111, 9.057, 2.201], [6.12, 10.6, 4.406], [2.241, 2.294, 7.143], [6.852, 4.953, 1.49], [4.376, 5.185, 0.695], [3.663, 9.092, 8.203], [9.112, 0.778, 10.574], [1.736, 0.926, 4.162], [3.459, 8.041, 2.76], [4.263, 0.919, 3.165], [3.697, 0.389, 5.996], [8.703, 0.237, 2.558], [10.768, 7.425, 7.767], [8.386, 8.134, 2.952], [6.032, 1.67, 6.308], [0.116, 6.858, 0.394], [6.49, 1.371, 0.997], [0.01, 1.779, 5.97], [10.229, 4.879, 6.25], [4.152, 4.91, 7.074], [7.211, 9.62, 0.642], [2.733, 3.274, 2.783], [10.044, 0.013, 7.879], [1.715, 4.272, 0.498], [8.051, 6.228, 7.426], [8.551, 0.507, 5.91], [1.747, 0.87, 1.437], [3.188, 3.563, 9.215], [5.982, 10.026, 7.073], [10.187, 9.829, 4.59], [7.668, 8.478, 5.771], [3.821, 8.495, 5.373], [1.827, 9.038, 0.077], [8.348, 3.142, 6.249], [10.507, 3.343, 2.393], [7.226, 2.828, 3.852], [4.865, 1.29, 8.958], [7.851, 6.711, 10.696], [9.501, 4.272, 0.033], [7.782, 1.028, 8.417], [5.464, 7.604, 10.404], [4.745, 3.012, 4.825], [1.285, 6.975, 5.297], [5.65, 7.23, 7.635], [1.26, 10.231, 6.322], [4.127, 2.403, 0.625], [6.519, 4.765, 6.078], [6.061, 4.963, 9.233], [5.941, 7.494, 3.763], [1.246, 5.691, 2.791], [3.687, 5.675, 4.382], [10.015, 9.219, 9.997], [1.316, 5.016, 7.785], [4.248, 10.441, 0.453], [1.888, 4.155, 5.384], [7.734, 8.903, 8.792]]}}, "structure_relaxed_by_dft": {"cubic_cell_side_angstrom": 10.792, "positions_angstrom": {"Al": [[1.946, 1.054, 5.903], [7.329, 7.845, 7.408], [2.637, 1.522, 2.794], [2.522, 10.691, 0.232], [9.079, 1.843, 7.333], [6.124, 5.716, 0.022], [7.592, 7.394, 4.301], [4.911, 1.119, 4.871], [1.871, 5.626, 4.378], [1.301, 4.028, 2.194], [7.187, 10.215, 5.715], [10.293, 10.708, 6.119], [3.695, 4.237, 5.487], [4.272, 9.601, 6.646], [0.512, 6.23, 6.662], [4.471, 7.7, 8.913], [4.3, 7.321, 4.192], [8.436, 5.037, 6.07], [5.097, 1.138, 10.779], [0.653, 3.473, 6.862], [7.953, 0.41, 0.999], [3.144, 1.896, 8.614], [2.942, 5.074, 8.341], [6.162, 0.878, 7.841], [3.393, 3.857, 0.128], [6.659, 3.113, 5.513], [8.907, 10.403, 9.189], [9.452, 9.493, 3.061], [0.121, 8.622, 0.544], [5.858, 5.409, 7.584], [7.159, 8.276, 10.373]], "La": [[9.666, 5.889, 9.282], [2.531, 6.776, 0.91], [5.486, 3.39, 2.404], [5.471, 9.625, 2.39], [9.407, 2.065, 3.964], [10.751, 2.441, 10.54], [1.675, 9.214, 4.12], [1.179, 9.236, 8.464], [9.049, 5.614, 1.916]], "O": [[2.141, 0.766, 9.509], [3.157, 6.564, 9.229], [10.288, 2.898, 8.229], [8.388, 5.85, 4.472], [0.12, 9.064, 2.212], [6.133, 10.615, 4.411], [2.24, 2.301, 7.14], [6.862, 4.964, 1.487], [4.378, 5.198, 0.697], [3.661, 9.092, 8.211], [9.124, 0.783, 10.584], [1.732, 0.923, 4.166], [3.447, 8.045, 2.765], [4.254, 0.9, 3.181], [3.699, 0.394, 6.006], [8.722, 0.231, 2.562], [0.001, 7.433, 7.77], [8.397, 8.135, 2.951], [6.042, 1.677, 6.313], [0.113, 6.873, 0.405], [6.502, 1.375, 1.003], [0.009, 1.775, 5.977], [10.236, 4.879, 6.242], [4.136, 4.916, 7.065], [7.217, 9.631, 0.643], [2.738, 3.27, 2.795], [10.051, 0.001, 7.886], [1.725, 4.263, 0.496], [8.079, 6.237, 7.426], [8.559, 0.503, 5.924], [1.752, 0.881, 1.429], [3.182, 3.564, 9.214], [5.98, 10.043, 7.075], [10.185, 9.808, 4.614], [7.664, 8.479, 5.774], [3.83, 8.508, 5.378], [1.83, 9.051, 0.081], [8.354, 3.146, 6.26], [10.514, 3.334, 2.397], [7.241, 2.836, 3.858], [4.87, 1.3, 8.966], [7.852, 6.714, 10.696], [9.527, 4.289, 0.032], [7.79, 1.02, 8.422], [5.471, 7.605, 10.406], [4.754, 3.015, 4.825], [1.28, 6.977, 5.286], [5.655, 7.226, 7.643], [1.262, 10.243, 6.333], [4.14, 2.413, 0.626], [6.524, 4.769, 6.092], [6.032, 4.958, 9.236], [5.942, 7.496, 3.76], [1.236, 5.68, 2.784], [3.681, 5.681, 4.383], [10.018, 9.231, 10.013], [1.303, 5.02, 7.79], [4.254, 10.461, 0.454], [1.883, 4.155, 5.386], [7.739, 8.908, 8.793]]}}, "run_times": ["melt and quench on the learned potential PET-MAD-S 1.6 (with VASP's single points, to correct its pressure), 5 runs (100 atoms): 2,953 to 6,976 s each on 4 vCPUs (AMD EPYC, Intel Xeon).", "r²SCAN+rVV10 relaxation in VASP, 6 runs (100 atoms): 258 to 905 s each on 16 vCPUs (AMD EPYC, Intel Xeon).", "r²SCAN response to a field in VASP, 4 runs (100 atoms): 835 to 1,955 s each on 16 vCPUs (AMD EPYC, Intel Xeon).", "r²SCAN+rVV10 force constants in VASP, 4 runs (100 atoms): 545 to 997 s each on 16 vCPUs (AMD EPYC, Intel Xeon).", "r²SCAN+rVV10 elastic constants in VASP, 6 runs (100 atoms): 880 to 1,520 s each on 16 vCPUs (AMD EPYC, Intel Xeon).", "HSE06 levels in VASP, 4 runs (100 atoms): 129 to 681 s each on 16 vCPUs (AMD EPYC, Intel Xeon).", "r²SCAN optical spectrum in VASP, 4 runs (100 atoms): 625 to 1,635 s each on 16 vCPUs (AMD EPYC, Intel Xeon).", "melt and quench on the learned potential PET-MAD-S 1.6 (100 atoms): 7,031 s on 4 vCPUs (AMD EPYC)."]}